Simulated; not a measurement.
{"formula": "CaF2", "space_group": "Fm-3m", "property": "infrared spectrum", "method": {"name": "r²SCAN, from the harmonic vibrations at Γ and the Born charges", "program": "dft", "known_error": "In our tests of r²SCAN on 200 measured infrared and Raman lines of 41 crystals, half of the frequencies were within 1.6% and nine in ten within 7%, soft ones worst, but no intensity was compared with a measurement."}, "notes": ["By symmetry, the optical modes are T2g, seen in Raman spectra alone; and T1u, seen in infrared spectra alone.", "The lines are at their harmonic, transverse frequencies. Stability away from Γ wasn't calculated. Intensities are areas, averaged over directions and for a mole of the formula as it's written. A relative one has the largest as 100, and is null where symmetry forbids the line. Only the main shares of the kinetic energy are given. A line with no motion named may still stretch bonds.", "The remaining notes are on the crystal's structure and ground state.", "The gap of a halide in r²SCAN is typically 25 to 35% too narrow, by our tests."], "caution": "The crystal's structure or ground state is in some doubt; see the notes after the results.", "structure": {"cell": {"a": 5.439}, "sites": [["Ca", "4a", 0, 0, 0], ["F", "8c", 0.25, 0.25, 0.25]], "relaxed_in": "r²SCAN", "starting_structure": "a measured one from the Crystallography Open Database"}, "values": {"infrared_active_lines": 1, "strongest_line_cm-1": 262, "its_intensity_km_per_mol": 825, "total_intensity_km_per_mol": 825, "highest_polar_longitudinal_frequency_cm-1": 476, "lines": [{"frequency_cm-1": 262, "symmetry": "T1u", "relative_intensity": 100, "raman_active": false, "kinetic_energy": "F 51%, Ca 49%", "motion": "stretches Ca–F"}, {"frequency_cm-1": 328, "symmetry": "T2g", "relative_intensity": null, "raman_active": true, "kinetic_energy": "F 100%"}]}, "measured": ["Measured: zone-centre LO phonon 479 cm⁻¹.", "Measured: zone-centre LO phonon 463 cm⁻¹ (fluorite, 298 K)."], "ground_state": {"method": "r²SCAN", "program": "dft", "energy_above_hull_meV_per_atom": 0, "magnetic_order": "none"}, "notes_on_the_results": {"notes": ["The Born charges, as means over directions and each element's atoms, are 2.35 for Ca and −1.17 for F. A flat surface's strongest phonon polariton, at which the permittivity is −1, lies at 420 cm⁻¹.", "The remaining notes are on the crystal's structure and ground state.", "Only estimates put some other structures of this formula higher, so one may still be lower. They rest partly on a stored DFT result in the DFT code's r²SCAN+rVV10, shifted by a fit to the scale of the DFT code's r²SCAN, and partly on a structure that a learned potential relaxed, and DFT didn't."]}, "run_times": {"this_property": ["r²SCAN DFPT Γ-point phonons, permittivity and Born charges with their ground state (3 atoms, 6×6×6 k-mesh): 9 s on 4 vCPUs (Intel Xeon)."]}}